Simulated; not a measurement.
{"formula": "HoLu2N3", "space_group": "P-3m1", "property": "relaxed structure and formation energy", "method": {"name": "r²SCAN", "program": "our DFT code", "known_error": "On compounds of trivalent lanthanides with 4f in the core in our tests, it missed measured volumes by 1.5% and five formation enthalpies by 0.1 eV per atom on average. Its competing phases and elements may have used any of our builds. Put on one zero, their energies agreed within 0.13 meV per atom in nine of ten, but about one magnetic run in fifty ended in another state."}, "notes": ["A learned potential took the relaxation's first steps, and DFT finished it. No distortion of lower symmetry was looked for, except any that an order of spins or orbitals brings, so the crystal may be unstable against one.", "The hull is built from a list of measured and predicted phases of these elements, in the same method. Most of those were relaxed by a learned potential and then loosely by DFT, which in a few left the potential's cell as it was.", "A label such as N1 counts that element's sites, in the structure's order.", "Our list of phases has no other structure of this formula, so none was compared.", "Ho is calculated as trivalent, with its 4f electrons held in the core, so their moment and levels are left out. Its PAW file is pslibrary's, regenerated with an added f projector that was set by agreement with VASP.", "Holding 4f in the core leaves false steps in formation energy from one lanthanide to the next. The energy above the hull mostly cancels these steps. A frozen 4f shell overstates the lanthanides' contraction. In our r²SCAN tests against measured cells, insulators' volumes were typically 2% too large with Pr or Nd and 1 to 2% too small with Dy to Tm, against 0.5% too large with Y, La or Lu."], "caution": "Some of these results are doubtful; see the notes after them.", "values": {"formation_energy_eV_per_atom": -2.056, "energy_above_hull_meV_per_atom": 3, "band_gap_eV": 0.26, "gap_is_direct": false, "least_direct_gap_eV": 0.87, "density_g_per_cm3": 11.32, "volume_Å3_per_atom": 13.61, "magnetic_order_without_4f_moments": "none", "dimensions_of_bonding": 3, "is_polar": false, "nearest_neighbours_Å": {"Lu–N": 2.38, "Ho–N": 2.41}, "neighbours": {"Ho": "6 N at 2.41 Å, 6 Ho at 3.38 Å and 6 Lu at 3.39 Å [HoN₆ octahedron]", "Lu": "6 N at 2.38 Å, 9 Lu (3 at 3.35 and 6 at 3.38 Å) and 3 Ho at 3.39 Å [LuN₆ octahedron]", "N1": "6 Lu at 2.38 Å", "N2": "3 Lu at 2.38 Å and 3 Ho at 2.41 Å"}, "lowest_mixture_of_other_formulas": [{"formula": "LuN", "space_group": "Fm-3m", "share_of_atoms": 0.667, "formation_energy_eV_per_atom": -2.068, "structure_is_from": "the Materials Project"}, {"formula": "HoN", "space_group": "Fm-3m", "share_of_atoms": 0.333, "formation_energy_eV_per_atom": -2.043, "structure_is_from": "the Materials Project"}], "energy_above_that_mixture_meV_per_atom": 3}, "structure": {"cell": {"a": 3.377, "c": 8.271}, "sites": [["Ho", "1a", 0, 0, 0], ["Lu", "2d", "1/3", "2/3", 0.3353], ["N", "1b", 0, 0, 0.5], ["N", "2d", "1/3", "2/3", 0.8293]], "relaxed_in": "r²SCAN", "before_relaxation": {"source": "a calculated one from the Open Quantum Materials Database", "space_group": "P-3m1", "cell": {"a": 3.377, "c": 8.271}, "sites": [["Ho", "1a", 0, 0, 0], ["Lu", "2d", "1/3", "2/3", 0.3354], ["N", "1b", 0, 0, 0.5], ["N", "2d", "1/3", "2/3", 0.8287]]}}, "notes_on_the_results": {"notes": ["With a gap as narrow as this crystal's, r²SCAN can put the wrong valley lowest, as it does in Ge.", "Through its 6 N, Ho shares edges with 6 Ho and 6 Lu, and corners with 6 Lu. Through its 6 N, Lu shares edges with 3 Ho and 9 Lu, and corners with 3 Ho and 3 Lu (Lu–N–Lu 180°).", "The formation energy is relative to hcp Ho (taken without spin, though weak 5d moments would lower that metal by about 20 meV per atom in r²SCAN with 4f frozen), hcp Lu (ferromagnetic in r²SCAN, unlike the real metal; the moments lower that metal by about 25 meV per Lu atom) and N₂ molecules.", "The relaxed crystal is itself among the listed phases, one from OQMD.", "No moments survive from a start with parallel spins.", "The band gap is indirect, from Γ to M. The least direct gap lies at M.", "In r²SCAN, a gap as narrow as this crystal's is often half the real one, or less."]}, "run_times": {"relaxation_and_ground_state": ["The learned potential PET-OMat, first guess at the structure, which DFT may not use (6 atoms): 14 s on 4 vCPUs (AMD EPYC).", "Our DFT code, r²SCAN single point, 3 runs (6 atoms): from 11 s (144 k-points, spin-polarised) to 15 s (576 k-points) on 4 vCPUs (Intel Xeon), summing to 40 s.", "Our DFT code, r²SCAN relaxation (6 atoms, 243 k-points, 6 steps): 10 s on 4 vCPUs (Intel Xeon).", "Our DFT code, r²SCAN single point with band energies, 2 runs (6 atoms, 243 k-points): 10 s (bands at 22 k-points) and 16 s (bands at 193 k-points) on 4 vCPUs (Intel Xeon).", "Together these used 6.0 vCPU-minutes."]}}